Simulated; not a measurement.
{"formula": "Nb4AuSiC2", "space_group": "P-6m2", "property": "Mössbauer parameters", "of": {"nucleus": "197Au"}, "method": {"name": "r²SCAN", "program": "dft", "known_error": "Those of linear gold(I) were 11 to 38% too small, and those of square-planar gold(III) up to 1.9 mm/s off, most of all where the measured one is near zero."}, "notes": ["Spin–orbit coupling is left out, which can move the gradients at and beside Au. In our tests it moved some heavy elements' by next to nothing, and Bi's in Bi₂Se₃ by over half.", "The line was fitted to shifts from −1.47 to +2.45 mm/s, so one outside that range may be further off."], "values": {"sites": {"Au": {"isomer_shift_mm_per_s": null, "quadrupole_splitting_mm_per_s": -3.77, "Vzz_1e21_V_per_m2": -35.5, "asymmetry": 0, "Vzz_axis": "along c"}}}, "structure": {"cell": {"a": 3.22, "c": 12.917}, "sites": [["Nb", "2g", 0, 0, 0.3536], ["Nb", "2h", "1/3", "2/3", 0.172], ["Au", "1a", 0, 0, 0], ["Si", "1d", "1/3", "2/3", 0.5], ["C", "2i", "2/3", "1/3", 0.2596]], "relaxed_in": "r²SCAN", "starting_structure": "a calculated one from the Open Quantum Materials Database"}, "ground_state": {"method": "r²SCAN", "program": "dft", "energy_above_hull_meV_per_atom": 100, "magnetic_order": "none"}, "notes_on_the_results": {"notes": ["The parameters are for atoms at rest. Velocities are for the γ ray of 77.3 keV. The splitting has the sign of eQVzz, for the ground level's tabulated quadrupole moment Q of +547 mb (Stone, IAEA, INDC(NDS)-0833, 2021).", "At Au the isomer shift comes out as +4.80 mm/s.", "By Löwdin's projections in the DFT code, Au's d orbitals hold 9.56 electrons, and dxy + dx²−y² − (dxz + dyz)/2 − dz² is +0.08, with z along the axis of Vzz. These counts move charge from anions to cations, so they compare only between sites with like neighbours, and to about 0.03 electron. A positive imbalance makes Vzz more positive, but uneven p orbitals, which aren't counted, often outweigh it.", "The isomer shift is against a source in Pt, from the density at the nucleus by a straight line that is fitted to the measured shifts of 12 sites. It misses those by nearly a fifth of their range, so the shift isn't given as a value."]}, "run_times": {"this_property": ["r²SCAN single point with electric field gradients (8 atoms, 4,375 k-points): 2.2 min on 4 vCPUs (Intel Xeon).", "r²SCAN single point with electric field gradients on a coarser k-mesh as a check (8 atoms, 2,000 k-points): 38 s on 4 vCPUs (Intel Xeon).", "r²SCAN single point (8 atoms, 900 k-points): 16 s on 4 vCPUs (Intel Xeon).", "Together these used 12 vCPU-minutes."]}}